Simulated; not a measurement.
{"formula": "Th2H2Se3", "space_group": "Immm", "property": "band gap", "method": {"name": "HSE06, without phonons or spin–orbit coupling, but for the values that name the coupling", "program": "dft", "known_error": "In our tests on 150 semiconductors to which it gave 1 to 4 eV, HSE06 missed the measured gap by 0.3 eV on average, and was up to about 1 eV too narrow in ionic ones."}, "notes": ["The change that spin–orbit coupling makes to the gap is from HSE06 made self-consistent with it.", "In our tests on 16 gaps under 4 eV, HSE06 with the coupling was 0.2 eV narrower than measured on average, and it can be 1 eV narrower in an ionic crystal.", "Coordinates of k are in the reciprocal axes of the conventional cell."], "values": {"band_gap_eV": 1.53, "gap_type": "indirect", "valence_top_at": "Γ", "conduction_bottom_at": "zone-boundary point k = (0, 0, 1)", "least_direct_gap_eV": 1.87, "least_direct_gap_at": "Γ", "band_gap_with_spin_orbit_eV": 1.48, "least_direct_gap_with_spin_orbit_eV": 1.84}, "structure": {"cell": {"a": 4.015, "b": 4.173, "c": 17.052}, "sites": [["Th", "4i", 0, 0, 0.372], ["H", "4j", 0.5, 0, 0.4233], ["Se", "2b", 0, 0.5, 0.5], ["Se", "4i", 0, 0, 0.1892]], "relaxed_in": "r²SCAN", "starting_structure": "a calculated one from the Alexandria database"}, "ground_state": {"method": "r²SCAN", "program": "dft", "energy_above_hull_meV_per_atom": 38, "band_gap_eV": 1.09, "band_gap_with_spin_orbit_eV": 1.06, "magnetic_order": "none"}, "run_times": {"this_property": ["HSE06 single point with band energies, 2 runs (7 atoms): 8 s (25 k-points, bands at 1 k-point) and 29 s (147 k-points, bands at 5 k-points) on 16 vCPUs (Intel Xeon).", "HSE06+SOC single point with band energies (7 atoms, 25 k-points, bands at 1 k-point): 26 s on 16 vCPUs (AMD EPYC).", "Together these used 17 vCPU-minutes."]}}